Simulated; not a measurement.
{"formula": "Ca6MgGa5", "space_group": "Cmmm", "property": "relaxed structure and formation energy", "method": {"name": "r²SCAN", "program": "dft", "known_error": "On alloys and other crystals with few anions or none in our tests, it missed measured formation enthalpies by 0.05 eV per atom and volumes by 1.5% on average. Its competing phases and elements may have used any of our builds. Put on one zero, their energies agreed within 0.13 meV per atom in nine of ten, but about one magnetic run in fifty ended in another state."}, "notes": ["The hull is built from a list of measured and predicted phases of these elements, in the same method. Most of those were relaxed by a learned potential and then loosely by DFT, which in a few left the potential's cell as it was.", "The states at the Fermi level are averaged over about 0.1 eV.", "A label such as Ca1 counts that element's sites, in the structure's order.", "The formation energy is relative to fcc Ca, hcp Mg and α-Ga."], "values": {"formation_energy_eV_per_atom": -0.418, "energy_above_hull_meV_per_atom": 58, "cohesive_energy_eV_per_atom": 2.79, "band_gap_eV": 0.0, "states_at_fermi_level_per_eV_per_atom": 0.47, "unenhanced_sommerfeld_coefficient_mJ_per_K2_per_mol_of_atoms": 1.1, "density_g_per_cm3": 3.38, "volume_Å3_per_atom": 25.1, "magnetic_order": "none", "dimensions_of_bonding": 3, "is_polar": false, "nearest_neighbours_Å": {"Ca–Ga": 3.1, "Ca–Mg": 3.25}, "neighbours": {"Ca1": "6 Ga (2 at 3.10, 2 at 3.12 and 2 at 3.13 Å), 2 Mg at 3.25 Å and 1 Ca at 3.48 Å", "Ca2": "7 Ga at 3.14 to 3.30 Å, 1 Mg at 3.28 Å and 6 Ca at 3.57 to 3.76 Å", "Mg": "8 Ca (4 at 3.25 and 4 at 3.28 Å)", "Ga1": "8 Ca (4 at 3.13 and 4 at 3.27 Å)", "Ga2": "8 Ca (2 at 3.10, 4 at 3.21 and 2 at 3.30 Å)", "Ga3": "8 Ca (2 at 3.12, 2 at 3.14 and 4 at 3.18 Å) [cube]"}, "shortest_distances_of_other_pairs_Å": {"Mg–Ga": 3.56, "Ga–Ga": 3.68}, "lowest_mixture_of_other_formulas": [{"formula": "Ca8Ga7", "space_group": "P2_13", "share_of_atoms": 0.833, "formation_energy_eV_per_atom": -0.519, "structure_is_by_analogy": true}, {"formula": "CaMg2", "space_group": "P6_3/mmc", "share_of_atoms": 0.083, "formation_energy_eV_per_atom": -0.131, "structure_is_from": "the Materials Project"}, {"formula": "CaMgGa", "space_group": "P-62m", "share_of_atoms": 0.083, "formation_energy_eV_per_atom": -0.395, "structure_is_from": "Alexandria"}], "energy_above_that_mixture_meV_per_atom": 58}, "structure": {"cell": {"a": 5.213, "b": 15.724, "c": 7.349}, "sites": [["Ca", "4k", 0, 0, 0.2634], ["Ca", "8n", 0, 0.3277, 0.2518], ["Mg", "2b", 0.5, 0, 0], ["Ga", "2c", 0.5, 0, 0.5], ["Ga", "4i", 0, 0.1541, 0], ["Ga", "4j", 0, 0.1649, 0.5]], "relaxed_in": "r²SCAN", "before_relaxation": {"source": "a calculated one from the Alexandria database", "space_group": "P2/m", "cell": {"a": 5.226, "b": 7.442, "c": 8.273, "beta": 107.68}, "sites": [["Ca", "2i", 0, 0.2634, 0], ["Ca", "4o", 0.3278, 0.2534, 0.6563], ["Mg", "1d", 0.5, 0, 0], ["Ga", "1e", 0.5, 0.5, 0], ["Ga", "2m", 0.1571, 0, 0.313], ["Ga", "2n", 0.1655, 0.5, 0.331]]}}, "notes_on_the_results": {"notes": ["DFT reaches this structure both by itself and after a learned potential has taken the relaxation's first steps. No distortion of lower symmetry was looked for, except any that an order of spins or orbitals brings, so the crystal may be unstable against one.", "The crystal's relaxation began in space group P2/m with 12 atoms in the primitive cell, and ended within 0.03 Å of the higher symmetry of space group Cmmm.", "No other structure of this formula was found to lie lower.", "No lower state came from starting with parallel or opposed spins."]}, "run_times": {"relaxation_and_ground_state": ["The learned potential PET-MAD, first guess at the structure, which DFT may not use (12 atoms): 15 s on 4 vCPUs (Intel Xeon).", "r²SCAN single point, 4 runs (12 atoms): from 16 s (120 k-points, light settings) to 24 s (36 k-points, spin-polarised) on 4 vCPUs (AMD EPYC), summing to 78 s.", "r²SCAN single point, 8 runs (spin-polarised, light settings): from 10 s (12 atoms, 120 k-points) to 23 s (24 atoms, 72 k-points) on 16 vCPUs (AMD EPYC), summing to 1.9 min.", "r²SCAN relaxation, 3 runs (12 atoms): from 7 s (48 k-points, 4 steps) to 22 s (320 k-points, 4 steps) on 16 vCPUs (AMD EPYC), summing to 43 s.", "r²SCAN single point with band energies (12 atoms, 144 k-points, bands at 220 k-points): 16 s on 16 vCPUs (AMD EPYC).", "Together these used 53 vCPU-minutes."]}}